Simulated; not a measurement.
{"formula": "NpRu2RhB2", "space_group": "Cmmm", "property": "Mössbauer parameters", "of": {"nucleus": "99Ru"}, "method": {"name": "r²SCAN", "program": "dft", "known_error": "In our tests its isomer shifts missed 11 measured ones by 0.06 mm/s on average, of a range of 1.9."}, "notes": ["The parameters are for atoms at rest. Velocities are for the γ ray of 89.4 keV. The coupling is eQVzz, for the excited level's tabulated quadrupole moment Q of +231 mb (Stone, IAEA, INDC(NDS)-0833, 2021).", "The hyperfine field rests on the calculated magnetic order, leaves out its orbital and dipolar parts, which can be as large, and isn't given as a value. In our tests on two oxides, with parallel spins, it was 0.9 and 2.9 times the measured one.", "The isomer shift is against Ru metal, from the density at the nucleus by a straight line that is fitted to the measured shifts of 11 sites. Four of those are complex ions, which we calculated in salts of our own choice. We haven't compared this nucleus's calculated couplings with measured ones.", "Spin–orbit coupling is left out, which can move the gradients at and beside Np. In our tests it moved some heavy elements' by next to nothing, and Bi's in Bi₂Se₃ by over half.", "The gradients are those of the magnetic state, whose order, uneven filling of the orbitals or slight distortion can give a site a gradient or an asymmetry that the structure's symmetry forbids.", "The remaining notes are on the crystal's structure and ground state.", "A partly filled 5f shell has several states in r²SCAN, and a calculation can end in one that is up to 0.1 eV per atom above the lowest, with another gap and another ranking of the magnetic orders. In our tests, r²SCAN's volumes for metals with moments on uranium, plutonium or americium ran from 6% too small to 15% too large.", "The ground state's moments on neptunium are the spins alone, without the orbital moments that spin–orbit coupling brings. The real moments on neptunium, and their order, may be quite different, and in many such metals they vanish.", "DFT can miss strong correlation in the 5f bands of neptunium, so the real states at the Fermi level may be quite different.", "r²SCAN can give a metal moments that are too large, or that the real one lacks, and can choose the wrong order."], "values": {"sites": {"Ru": {"isomer_shift_mm_per_s": -0.18, "quadrupole_coupling_mm_per_s": 0.54, "Vzz_1e21_V_per_m2": 6.97, "asymmetry": 0.32, "Vzz_axis": "at 89° to its shortest bond (to B)", "contact_hyperfine_field_T": null}}}, "structure": {"cell": {"a": 5.613, "b": 9.433, "c": 2.963}, "sites": [["Np", "2a", 0, 0, 0], ["Ru", "4f", 0.25, 0.25, 0.5], ["Rh", "2c", 0.5, 0, 0.5], ["B", "4i", 0, 0.3279, 0]], "relaxed_in": "r²SCAN", "starting_structure": "a guess, made by putting other elements into another crystal's structure, and relaxing or resizing it with learned potentials"}, "ground_state": {"method": "r²SCAN", "program": "dft", "energy_above_hull_meV_per_atom": 0, "magnetic_order": "ferromagnetic"}, "notes_on_the_results": {"notes": ["At Ru the calculation gives a contact hyperfine field of −0.9 T, counted as positive along the crystal's net spin moment.", "By Löwdin's projections, Ru's d orbitals hold 7.21 electrons, and dxy + dx²−y² − (dxz + dyz)/2 − dz² is −0.30, with z along the axis of Vzz. These counts move charge from anions to cations, so they compare only between sites with like neighbours, and to about 0.03 electron. A positive imbalance makes Vzz more positive, but uneven p orbitals, which aren't counted, often outweigh it."]}, "run_times": {"this_property": ["r²SCAN single point with electric field gradients, 2 runs (6 atoms, spin-polarised): 97 s (2,592 k-points) and 1.7 min (4,860 k-points) on 16 vCPUs (Intel Xeon).", "r²SCAN single point (6 atoms, 2,304 k-points, spin-polarised): 78 s on 16 vCPUs (Intel Xeon).", "Together these used 73 vCPU-minutes."]}}